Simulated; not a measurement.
{"formula": "GdICl2", "space_group": "C2/m", "property": "electric field gradients and quadrupole couplings", "method": {"name": "r²SCAN+rVV10", "program": "dft", "known_error": "In our tests on 74 crystals, none a known magnet or with a U, 83 quadrupole couplings lay typically 10% from the measured ones, but small ones can be far off, and in four salts with nearly degenerate d orbitals Fe's Mössbauer splittings were mostly 1.6 to 3 times too large."}, "notes": ["The gradients are for atoms at rest. Vzz is the tensor's principal value of largest size. A coupling is the size of eQVzz/h, for the isotope's tabulated quadrupole moment Q (Stone, IAEA, INDC(NDS)-0833, 2021).", "Spin–orbit coupling is left out, which can move the gradients at and beside Gd and I. In our tests it moved some heavy elements' by next to nothing, and Bi's in Bi₂Se₃ by over half.", "The gradient at Gd is less sure than the known error says: in our tests on three metals, Gd's was 0.4 to 1.6 times the measured one.", "The gradients are those of the magnetic state, whose order, uneven filling of the orbitals or slight distortion can give a site a gradient or an asymmetry that the structure's symmetry forbids. Where it makes a site's atoms differ, the largest is given. An NQR line leaves out the hyperfine field of that order, which would split it.", "The remaining notes are on the crystal's structure and ground state.", "The gap of a halide in r²SCAN+rVV10 is typically 25 to 35% too narrow, by our tests.", "With spin–orbit coupling a gap in r²SCAN+rVV10 is usually too narrow, so it needn't be nearer the real one than the gap without.", "r²SCAN+rVV10 can choose the wrong magnetic order, or give one to a crystal that really has none."], "values": {"sites": {"Gd": {"Vzz_1e21_V_per_m2": -4.1, "asymmetry": 0.18, "isotope": "155Gd", "quadrupole_coupling_size_MHz": 126, "highest_NQR_line_MHz": 63.3}, "I": {"Vzz_1e21_V_per_m2": -12.6, "asymmetry": 0.09, "isotope": "127I", "quadrupole_coupling_size_MHz": 210, "highest_NQR_line_MHz": 62.8}, "Cl": {"Vzz_1e21_V_per_m2": -3.56, "asymmetry": 0.57, "Vzz_axis": "at 88° to its shortest bond (to Gd)", "isotope": "35Cl", "quadrupole_coupling_size_MHz": 7.02, "highest_NQR_line_MHz": 3.7}}}, "structure": {"cell": {"a": 6.818, "b": 13.077, "c": 6.456, "beta": 101.95}, "sites": [["Gd", "4g", 0, 0.168, 0], ["I", "4i", 0.2255, 0, 0.2804], ["Cl", "8j", 0.2755, 0.1896, 0.7638]], "relaxed_in": "r²SCAN+rVV10", "starting_structure": "a calculated one from the Open Quantum Materials Database"}, "ground_state": {"method": "r²SCAN+rVV10", "program": "dft", "energy_above_hull_meV_per_atom": 46, "magnetic_order": "antiferromagnetic"}, "notes_on_the_results": {"notes": ["By Löwdin's projections, Cl's p orbital along the axis of Vzz holds 1.86 electrons, and the two across it 1.78 each on average. These counts move charge from anions to cations, so they compare only between sites with like neighbours, and to about 0.03 electron. In our tests an imbalance of under 0.2 electron followed the gradient poorly."]}, "run_times": {"this_property": ["r²SCAN+rVV10 single point with electric field gradients (8 atoms, 135 k-points, spin-polarised): 75 s on 16 vCPUs (Intel Xeon).", "r²SCAN+rVV10 single point (8 atoms, 135 k-points, spin-polarised): 1.7 min on 16 vCPUs (Intel Xeon).", "Together these used 47 vCPU-minutes."]}}